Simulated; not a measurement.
{"formula": "SrPtSi", "space_group": "P2_13", "property": "Seebeck coefficient against doping and temperature", "of": {"carriers": "holes"}, "method": {"name": "Boltzmann equation at a constant relaxation time, on HSE06's bands with spin–orbit coupling, as our own script fitted them to its levels and r²SCAN's", "program": "The DFT code and BoltzTraP2 26.3.1", "known_error": "In our tests on five undoped semimetals at 300 K, it had the wrong sign in two, and missed the measured coefficients by 8 to 79 μV/K, while it gave another, Fe₂VAl, a false gap of about 1 eV. In later tests with the DFT code on ScAs and WSi₂, whose bands overlap by over 1 eV, it had the right signs, and missed their small coefficients by up to 7 μV/K. Our only test on a doped crystal whose bands overlap by over 0.1 eV in r²SCAN was Cu₃SbSe₄, which is really a semiconductor, and there it missed measured coefficients by up to 370 μV/K."}, "notes": ["Each mass is that of one parabolic band with as many holes and the same conductivity or Seebeck coefficient. Those are of the holes alone, and count the undoped crystal's own among them.", "While one sign of carrier conducts, the coefficient depends on how the relaxation time changes with energy, and not on its length. The second set of values has scattering in proportion to the density of states, which in doped crystals missed measurements by more, nearly always falling short, and sometimes had the wrong sign. Among undoped semimetals it had the measured sign in CoSi, NbP, NbAs, TaAs and ScAs, but on r²SCAN's bands not in Fe₂VAl.", "Doping only moves the Fermi level in the static crystal's bands, which is crude at 10²¹ per cm³. Phonon drag and polarons are left out, and whether the crystal can be so doped or so heated isn't calculated."], "caution": "Some of these results are doubtful; see the notes after them.", "values": {"net_doping_per_cm3": [1e+18, 1e+19, 1e+20, 1e+21], "seebeck_coefficient_microvolt_per_K": {"300 K": [6, 6, 6, 7], "600 K": [13, 13, 13, 14], "900 K": [20, 20, 20, 21]}, "seebeck_coefficient_with_scattering_by_density_of_states_microvolt_per_K": {"300 K": [-2, -2, -2, -1], "600 K": [-1, -1, -2, -4], "900 K": [0, 0, -1, -6]}, "conductivity_over_relaxation_time_1e18_per_ohm_m_s": {"300 K": [150, 150, 150, 170], "600 K": [150, 150, 150, 170], "900 K": [150, 150, 150, 170]}, "undoped_seebeck_coefficient_microvolt_per_K": {"300 K": 6, "600 K": 13, "900 K": 20}, "undoped_seebeck_coefficient_with_scattering_by_density_of_states_microvolt_per_K": {"300 K": -2, "600 K": -1, "900 K": 0}, "undoped_conductivity_over_relaxation_time_1e18_per_ohm_m_s": {"300 K": 150, "600 K": 150, "900 K": 150}, "undoped_carriers_of_each_sign_per_cm3": {"300 K": 1.1e+21, "600 K": 1.1e+21, "900 K": 1.1e+21}, "fermi_level_below_the_valence_band_top_eV": {"300 K": [0.76, 0.76, 0.77, 0.9], "600 K": [0.75, 0.75, 0.77, 0.89], "900 K": [0.75, 0.75, 0.76, 0.88]}, "conductivity_mass_in_electron_masses": {"300 K": [0.35, 0.35, 0.35, 0.39], "600 K": [0.35, 0.35, 0.36, 0.4], "900 K": [0.36, 0.36, 0.37, 0.41]}, "seebeck_mass_in_electron_masses": {"300 K": [0.72, 0.72, 0.73, 0.8], "600 K": [0.73, 0.73, 0.73, 0.79], "900 K": [0.73, 0.73, 0.74, 0.79]}, "highest_power_factor_over_relaxation_time_1e10_W_per_m_K2_s": {"300 K": 0.93, "600 K": 3.5, "900 K": 7.3}, "doping_at_that_power_factor_per_cm3": {"300 K": 1e+21, "600 K": 1e+21, "900 K": 1e+21}, "seebeck_coefficient_at_that_power_factor_microvolt_per_K": {"300 K": 7, "600 K": 14, "900 K": 21}, "overlap_of_these_bands_eV": 1.29}, "structure": {"cell": {"a": 6.51}, "sites": [["Sr", "4a", 0.1184, 0.1184, 0.1184], ["Pt", "4a", 0.8385, 0.8385, 0.8385], ["Si", "4a", 0.409, 0.409, 0.409]], "relaxed_in": "r²SCAN", "starting_structure": "a calculated one from the Materials Project"}, "ground_state": {"method": "r²SCAN", "program": "dft", "energy_above_hull_meV_per_atom": 0, "magnetic_order": "none"}, "notes_on_the_results": {"notes": ["The bands are r²SCAN's, corrected by a fit to HSE06's own levels at 46 k-points. Near the edges the fit misses a point that is left out of it by about 11 meV, on average.", "The bands have an overlap of 1.29 eV, against an overlap of 1.19 eV in r²SCAN with spin–orbit coupling. A narrow gap or an overlap can change much with the method, and these results with it.", "Within 0.3 eV of their top, the valence bands have maxima at R (one valley). Valleys with a barrier of under 15 meV between them count as one.", "BoltzTraP2 interpolated the bands from 565 k-points that symmetry leaves distinct, and misses further points in and around the overlap by about 4 meV.", "If the real crystal has a gap, even HSE06 may leave it too narrow or closed, since the structure was relaxed without one, which can move the bonds that set it.", "The undoped crystal's own electrons and holes change the coefficient by 10 μV/K or more up to 10²¹ per cm³ at 300 K, up to 10²¹ at 600 K and up to 10²¹ at 900 K, and the second set's often at heavier doping and lower temperature too. Those values hang on the overlap, and on giving electrons and holes the same relaxation time.", "The undoped values hang on the overlap, and the coefficient above all on the assumption that electrons and holes have the same relaxation time. At 300 and 600 K the two sets disagree even in its sign, so the bands alone don't settle it.", "The highest power factor is sought among the dopings of 10¹⁷ to 10²¹ per cm³ that give the coefficient the carriers' own sign, and leave the Fermi level within 0.5 eV of the overlap. At 300, 600 and 900 K it is still rising at one of those limits. At 300, 600 and 900 K its coefficient is under 100 μV/K in size, so the carriers' own conduction of heat would leave a poor thermoelectric."]}, "run_times": {"this_property": ["r²SCAN+SOC single point with band energies, 11 runs (12 atoms, 250 k-points): from 19 s (bands at 4 k-points) to 82 s (bands at 84 k-points) on 16 vCPUs (AMD EPYC), summing to 9.6 min.", "Gaussian-process model of a hybrid's correction to the bands, 4 runs: 1 to 2 s each on 4 vCPUs (Intel Xeon), summing to 7 s.", "HSE06+SOC single point with band energies, 4 runs (12 atoms, 3×3×3 k-mesh, light settings): from 5.7 min (bands at 9 k-points) to 8.3 min (bands at 12 k-points) on 32 vCPUs (AMD EPYC), summing to 28 min.", "BoltzTraP2, band interpolation and Boltzmann transport (12 atoms, 22 bands, 565 irreducible k-points): 10 s on 4 vCPUs (Intel Xeon).", "BoltzTraP2, band interpolation and search for valleys (12 atoms, 22 bands, 565 irreducible k-points): 7 s on 4 vCPUs (Intel Xeon).", "Together these used 17 vCPU-hours."]}}